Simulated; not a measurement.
{"formula": "Ag3NSeO3", "space_group": "R3c", "property": "core-level shift in X-ray photoemission", "of": {"line": "Se 3d", "reference": "2H-NbSe₂, in space group 194"}, "method": {"name": "r²SCAN without spin–orbit coupling, with a core electron taken out of one atom in a supercell of 32 atoms, and the valence electrons relaxed (ΔSCF). Our own script subtracts the reference crystal's result", "program": "VASP 6.6.1, with our DFT code and pydefect 0.10.1 for a charged supercell's images", "known_error": "In our tests on 16 lines of oxides with a gap, 11 shifts were 0.4 to 1.5 eV above the measured ones, by 1.1 on average, and the others, which were Ti's and those of the narrow-gap Bi₂O₂Se, were up to 0.8 below them."}, "notes": ["The hole leaves the supercell charged. The screening part includes a correction of +0.52 eV for its periodic images, with the electrons' permittivity of 5.1 to 5.2 that our DFT code gives in r²SCAN.", "Where Se is bonded to oxygen or fluorine, as here, its line is less sure than usual. In our tests on oxides, a second code's shifts differed from VASP's by 0.3 to 0.5 eV.", "Counted from the valence band's top, as the known error's measurements of such crystals are too, a shift tells as much of that top as of the atom's charge. Counted from the Fermi level, as most spectra are, the line would lie higher by up to that top's real distance from the conduction band. The top is r²SCAN's, whose error differs between kinds of state, so a small shift between two crystals with unlike tops may be the functional's.", "A positive shift is a higher binding energy than the reference's. The initial-state part is from the level's depth in the ground state, and the screening part is positive where the hole is screened less well than in the reference. Satellites, vibrations and surfaces are left out.", "The level's depth is from the crystal's own cell, and the screening part from two runs of the supercell with the same settings, with the hole and without. There the hole's atom is a species of its own, and the others may have softer PAW files.", "The reference was calculated at its measured structure.", "The remaining notes are on the crystal's structure and ground state.", "r²SCAN puts Cu's and Ag's filled d levels too high, so such a compound's gap is typically 0.8 to 1.5 eV too narrow, and can close."], "structure": {"cell": {"a": 8.462, "c": 11.555}, "sites": [["Ag", "18b", 0.0609, 0.2614, 0], ["N", "6a", 0, 0, 0.068], ["Se", "6a", 0, 0, 0.2174], ["O", "18b", 0.0733, 0.2086, 0.2726]], "relaxed_in": "r²SCAN", "starting_structure": "a measured one from the Crystallography Open Database"}, "values": {"binding_energy_from_the_valence_band_top_eV": 58.02, "binding_energy_shift_eV": 4.92, "initial_state_part_eV": 3.96, "screening_part_eV": 0.96, "counted_from": "the valence band's top", "reference_counted_from": "the Fermi level"}, "ground_state": {"method": "r²SCAN", "program": "our DFT code", "energy_above_hull_meV_per_atom": 327, "magnetic_order": "none"}, "run_times": {"this_property": ["Our DFT code, r²SCAN DFPT permittivity and Born charges with their ground state (16 atoms, 175 k-points, 175-point k-mesh for the density and further k-points of its own for the field's response): 2.6 min on 16 vCPUs (Intel Xeon).", "pydefect, image-charge correction: 1 s on 4 vCPUs (Intel Xeon).", "Its runs, timed or not, include those on its reference."]}}